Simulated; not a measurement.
{"formula": "Y2NiRhO6", "space_group": "C2/m", "property": "band gap", "method": {"name": "HSE06, without phonons or spin–orbit coupling", "program": "dft", "known_error": "In our tests on 44 magnetic insulators of 3d metals, HSE06 missed the measured gap, mostly an edge of absorption, by 0.7 eV on average, and was usually too wide."}, "notes": ["Whether the gap is direct is judged in the zone of the magnetic cell, which is twice as large as the crystal's primitive cell and folds its bands.", "An atomic sphere holds only a third to three quarters of a 4d or 5d ion's spin.", "The remaining notes are on the crystal's structure and ground state.", "r²SCAN+U can choose the wrong magnetic order, or give one to a crystal that really has none."], "caution": "Some of these results are doubtful; see the notes after them.", "structure": {"cell": {"a": 9.541, "b": 5.381, "c": 5.444, "beta": 125.01}, "sites": [["Y", "4i", 0.2503, 0, 0.7236], ["Ni", "2a", 0, 0, 0], ["Rh", "2d", 0, 0.5, 0.5], ["O", "4i", 0.2576, 0, 0.1392], ["O", "8j", 0.0707, 0.2506, 0.321]], "relaxed_in": "r²SCAN+U (U = 2.4 eV on Ni)", "starting_structure": "a calculated one from the Alexandria database"}, "values": {"band_gap_eV": 1.54, "gap_type": "indirect", "least_direct_gap_eV": 1.6, "sizes_of_the_largest_moments_within_atomic_spheres_μB": {"Ni": 1.66, "Rh": 0.58, "O": 0.1}}, "ground_state": {"method": "r²SCAN+U", "program": "dft", "energy_above_hull_meV_per_atom": 89, "band_gap_eV": 0.24, "magnetic_order": "antiferromagnetic"}, "notes_on_the_results": {"notes": ["HSE06 can hold up moments and open a false gap in a compound of a 4d or 5d metal that is really a metal, as many ruthenates and molybdates are.", "The remaining notes are on the crystal's structure and ground state.", "Another structure of this formula, one built by analogy with a form of La₂NiRhO₆, in space group P2_1/c, lies 73 meV per atom below the crystal.", "In its magnetic order, a distortion strains the crystal by up to 1.5% and shifts atoms by up to 0.05 Å, which is averaged out in the structure that is given.", "The ground state leaves out spin–orbit coupling, which is strong on Rh, and can change or remove the moments, and with them the order and any gap."]}, "run_times": {"this_property": ["HSE06 single point with band energies, 2 runs (20 atoms, 32 k-points, spin-polarised): 57 s (bands at 7 k-points) and 84 s (bands at 2 k-points) on 16 vCPUs (Intel Xeon)."]}}